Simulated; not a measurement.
{"formula": "SrBi3", "space_group": "C2/m", "property": "electric field gradients and quadrupole couplings", "method": {"name": "r²SCAN+rVV10", "program": "dft", "known_error": "In our tests on 74 crystals, 83 quadrupole couplings of various elements lay typically 10% from the measured ones, and within 25% four times in five, though small ones can be far off."}, "notes": ["The gradients are for atoms at rest. Vzz is the tensor's principal value of largest size. A coupling is the size of eQVzz/h, for the isotope's tabulated quadrupole moment Q (Stone, IAEA, INDC(NDS)-0833, 2021, and for Bi arXiv:2503.19488). A site's number counts its element's sites in the structure's order. The gradients are calculated with harder PAW data than usual, which can change the gradients at elements other than Bi by about a tenth.", "Spin–orbit coupling is left out, which can move the gradients at and beside Bi. In our tests it moved some heavy elements' by next to nothing, and Bi's in Bi₂Se₃ by over half."], "caution": "Some of these results are doubtful; see the notes after them.", "structure": {"cell": {"a": 10.611, "b": 8.59, "c": 6.537, "beta": 111.62}, "sites": [["Sr", "4i", 0.1626, 0, 0.2998], ["Bi", "4i", 0.4685, 0, 0.7571], ["Bi", "8j", 0.1376, 0.208, 0.778]], "relaxed_in": "r²SCAN+rVV10", "starting_structure": "a guess, made by putting other elements into a structure that a learned potential had relaxed, and scaling its cell"}, "values": {"sites": {"Sr": {"Vzz_1e21_V_per_m2": 1.67, "asymmetry": 0.93, "isotope": "87Sr", "quadrupole_coupling_size_MHz": 12.3, "highest_NQR_line_MHz": 1.91}, "Bi1": {"Vzz_1e21_V_per_m2": -38.7, "asymmetry": 0.39, "Vzz_axis": "at 51° to its shortest bond (to Bi)", "isotope": "209Bi", "quadrupole_coupling_size_MHz": 395, "highest_NQR_line_MHz": 65.1}, "Bi2": {"Vzz_1e21_V_per_m2": -86.6, "asymmetry": 0.19, "Vzz_axis": "at 82° to its shortest bond (to Bi)", "isotope": "209Bi", "quadrupole_coupling_size_MHz": 884, "highest_NQR_line_MHz": 147}}}, "ground_state": {"method": "r²SCAN+rVV10", "program": "dft", "energy_above_hull_meV_per_atom": 39, "magnetic_order": "none"}, "notes_on_the_results": {"notes": ["By Löwdin's projections, Bi1's p orbital along the axis of Vzz holds 1.17 electrons, and the two across it 0.97 each on average; Bi2's p orbital along the axis of Vzz holds 1.42 electrons, and the two across it 0.99 each on average. These counts move charge from anions to cations, so they compare only between sites with like neighbours, and to about 0.03 electron. In our tests such counts followed large changes of a gradient, but not always those of about 10%.", "At Sr, a coarser mesh of k-points may change the gradient by up to a quarter, or by 0.04 × 10²¹ V/m² where it is small.", "Where the asymmetry is near 1, Vzz's sign and axis say little."]}, "run_times": {"this_property": ["r²SCAN+rVV10 single point with electric field gradients, 2 runs (8 atoms, 800 eV cutoff): 79 s (704 k-points) and 2.8 min (1,512 k-points) on 16 vCPUs (Intel Xeon).", "r²SCAN+rVV10 single point (8 atoms, 336 k-points): 21 s on 16 vCPUs (Intel Xeon).", "Together these used 71 vCPU-minutes."]}}